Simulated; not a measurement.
{"formula": "FeZrF6", "space_group": "Immm", "property": "infrared spectrum", "method": {"name": "r²SCAN+U (U = 2.5 eV on Fe), from the harmonic vibrations at Γ and the Born charges, with those charges from Berry phases, and with the electronic permittivity in HSE06", "program": "dft", "known_error": "In our tests of r²SCAN on 200 measured infrared and Raman lines of 41 crystals, half of the frequencies were within 1.6% and nine in ten within 7%, soft ones worst, but no intensity was compared with a measurement; none of those tests was on a magnet."}, "notes": ["In our tests HSE06's electronic permittivity was 5% below the measured one in MnO, and 7 to 25% below PBEsol+U's in four oxides.", "By symmetry, the optical modes are 3Ag + 2B1g + 2B2g + 2B3g, seen in Raman spectra alone; 3B1u + 4B2u + 4B3u, seen in infrared spectra alone; and Au, seen in neither.", "Only a few kinds of bond are examined in naming a mode's motion, so it may also stretch others.", "The magnetic order has less symmetry than the atoms, and the modes are averaged over its domains, so any splitting that it causes is left out.", "The lines are at their harmonic, transverse frequencies, and a negative one is imaginary. Stability away from Γ wasn't calculated. Intensities are areas, averaged over directions and for a mole of the formula as it's written. A relative one has the largest as 100, and is null where symmetry forbids the line. Brackets give the direction of the field that is absorbed. Only the main shares of the kinetic energy are given.", "The remaining notes are on the crystal's structure and ground state.", "In our tests on five chlorides and bromides, the gap in r²SCAN with a U was up to 1.5 eV too narrow. We have tested no fluoride, whose gap may be several eV too narrow.", "r²SCAN+U can choose the wrong magnetic order, or give one to a crystal that really has none.", "With a U, an order of the d orbitals can distort a crystal far more than it really does."], "caution": "Some of these results are doubtful; see the notes after them.", "values": {"infrared_active_lines": 11, "strongest_line_cm-1": 497, "its_intensity_km_per_mol": 804, "total_intensity_km_per_mol": 3065, "highest_polar_longitudinal_frequency_cm-1": 650, "lines": [{"frequency_cm-1": -25, "symmetry": "B1g", "relative_intensity": null, "raman_active": true, "kinetic_energy": "F 100%"}, {"frequency_cm-1": -23, "symmetry": "B2g", "relative_intensity": null, "raman_active": true, "kinetic_energy": "F 100%"}, {"frequency_cm-1": -22, "symmetry": "B3g", "relative_intensity": null, "raman_active": true, "kinetic_energy": "F 100%"}, {"frequency_cm-1": 119, "symmetry": "B3u (∥ a)", "relative_intensity": 3, "raman_active": false, "kinetic_energy": "F 97%"}, {"frequency_cm-1": 124, "symmetry": "B2u (∥ b)", "relative_intensity": 0, "raman_active": false, "kinetic_energy": "F 99%"}, {"frequency_cm-1": 134, "symmetry": "Au", "relative_intensity": null, "raman_active": false, "kinetic_energy": "F 100%"}, {"frequency_cm-1": 178, "symmetry": "B3u (∥ a)", "relative_intensity": 26, "raman_active": false, "kinetic_energy": "F 69%, Fe 22%"}, {"frequency_cm-1": 182, "symmetry": "B2u (∥ b)", "relative_intensity": 27, "raman_active": false, "kinetic_energy": "F 70%, Fe 18%"}, {"frequency_cm-1": 190, "symmetry": "B1u (∥ c)", "relative_intensity": 25, "raman_active": false, "kinetic_energy": "F 68%, Fe 22%"}, {"frequency_cm-1": 225, "symmetry": "B2g", "relative_intensity": null, "raman_active": true, "kinetic_energy": "F 100%"}, {"frequency_cm-1": 231, "symmetry": "B3g", "relative_intensity": null, "raman_active": true, "kinetic_energy": "F 100%"}, {"frequency_cm-1": 236, "symmetry": "Ag", "relative_intensity": null, "raman_active": true, "kinetic_energy": "F 100%"}, {"frequency_cm-1": 252, "symmetry": "B1g", "relative_intensity": null, "raman_active": true, "kinetic_energy": "F 100%", "motion": "stretches Zr–F and Fe–F"}, {"frequency_cm-1": 271, "symmetry": "B1u (∥ c)", "relative_intensity": 0, "raman_active": false, "kinetic_energy": "Fe 57%, Zr 35%", "motion": "stretches Fe–F"}, {"frequency_cm-1": 277, "symmetry": "B3u (∥ a)", "relative_intensity": 0, "raman_active": false, "kinetic_energy": "Fe 54%, Zr 37%"}, {"frequency_cm-1": 289, "symmetry": "B2u (∥ b)", "relative_intensity": 0, "raman_active": false, "kinetic_energy": "Fe 59%, Zr 36%", "motion": "stretches Fe–F"}, {"frequency_cm-1": 489, "symmetry": "Ag", "relative_intensity": null, "raman_active": true, "kinetic_energy": "F 100%", "motion": "stretches Zr–F and Fe–F"}, {"frequency_cm-1": 497, "symmetry": "B3u (∥ a)", "relative_intensity": 100, "raman_active": false, "kinetic_energy": "F 81%, Zr 18%", "motion": "stretches Zr–F"}, {"frequency_cm-1": 510, "symmetry": "B2u (∥ b)", "relative_intensity": 98, "raman_active": false, "kinetic_energy": "F 82%, Zr 17%", "motion": "stretches Zr–F and Fe–F"}, {"frequency_cm-1": 511, "symmetry": "B1u (∥ c)", "relative_intensity": 98, "raman_active": false, "kinetic_energy": "F 80%, Zr 20%", "motion": "stretches Zr–F"}, {"frequency_cm-1": 651, "symmetry": "Ag", "relative_intensity": null, "raman_active": true, "kinetic_energy": "F 100%", "motion": "stretches Zr–F and Fe–F"}]}, "structure": {"cell": {"a": 5.681, "b": 5.828, "c": 8.191}, "sites": [["Fe", "2a", 0, 0, 0], ["Zr", "2c", 0.5, 0.5, 0], ["F", "4i", 0, 0, 0.255], ["F", "8n", 0.2492, 0.2553, 0]], "relaxed_in": "r²SCAN+U (U = 2.5 eV on Fe)", "starting_structure": "a calculated one from the Materials Project"}, "ground_state": {"method": "r²SCAN+U", "program": "dft", "energy_above_hull_meV_per_atom": 22, "magnetic_order": "antiferromagnetic"}, "notes_on_the_results": {"notes": ["The second strongest line, at 510 cm⁻¹, is 98% as strong as the strongest, so a small error could make them change places.", "The Born charges, as means over directions and each element's atoms, are 2.54 for Fe, 4.72 for Zr and −1.21 for F. A line's dipole needn't follow from the mean Born charges, since their principal values run from −2.42 to −0.59 for F.", "The lowest vibration at Γ, at 25i cm⁻¹, is too near zero to tell whether the crystal would distort.", "The remaining notes are on the crystal's structure and ground state.", "The crystal's relaxation began in space group Fm-3m with 8 atoms in the primitive cell, and didn't keep that symmetry."]}, "run_times": {"this_property": ["r²SCAN+U finite-difference Γ-point phonons with their ground state (16 atoms, 32 k-points, spin-polarised): 6.4 min on 16 vCPUs (Intel Xeon).", "r²SCAN+U single point with Berry-phase polarisation, 15 runs (16 atoms, 4×4×4 k-mesh, spin-polarised): 10 to 42 s each on 16 vCPUs, summing to 6.7 min.", "HSE06 single point (16 atoms, 15 k-points, spin-polarised): 2.2 min on 16 vCPUs (AMD EPYC).", "HSE06 DFPT permittivity and Born charges with their ground state (16 atoms, 15 k-points, spin-polarised): 4.2 min on 32 vCPUs (AMD EPYC).", "Together these used 6.3 vCPU-hours."]}}